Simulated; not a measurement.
{"formula": "C16H15ClN2O2S", "space_group": "P-1", "property": "effective masses", "method": {"name": "r²SCAN+rVV10 without spin–orbit coupling or phonons, as the bare bands' conductivity masses, averaged over each edge's carriers at 300 K", "program": "The DFT code and BoltzTraP2 26.3.1"}, "notes": ["A carrier's mass is the harmonic mean over directions.", "The distance to the next band is the least at one k-point, among the states within 0.1 eV of the edge.", "A density-of-states mass gives the effective density of states at 300 K, and can lie under the conductivity mass where a band isn't parabolic.", "Values are capped at 50 mₑ. A heavier mass is only rough, and the interpolation's noise can make it far too light.", "Coordinates of k are in the reciprocal axes of the conventional cell.", "The remaining notes are on the crystal's structure and ground state.", "In a crystal of molecules, the gap in r²SCAN+rVV10 was typically 35 to 45% narrower than by G₀W₀ in our tests."], "caution": "Some of these results are doubtful; see the notes after them.", "structure": {"cell": {"a": 7.138, "b": 9.092, "c": 11.898, "alpha": 84.54, "beta": 85.32, "gamma": 71.79}, "sites": [["C", "2i", -0.001, 0.0151, 0.2362], ["C", "2i", 0.0165, 0.2774, 0.515], ["C", "2i", 0.0226, 0.9107, 0.1416], ["C", "2i", 0.0464, 0.9137, 0.3451], ["C", "2i", 0.0693, 0.1794, 0.612], ["C", "2i", 0.1515, 0.7164, 0.5392], ["C", "2i", 0.2134, 0.9075, 0.4003], ["C", "2i", 0.2514, 0.7663, 0.0027], ["C", "2i", 0.2685, 0.8093, 0.4974], ["C", "2i", 0.2808, 0.5586, 0.8816], ["C", "2i", 0.2808, 0.437, 0.819], ["C", "2i", 0.4009, 0.5586, 0.2672], ["C", "2i", 0.4036, 0.4373, 0.2045], ["C", "2i", 0.4517, 0.8019, 0.5537], ["C", "2i", 0.438, 0.6228, 0.8727], ["C", "2i", 0.4423, 0.3789, 0.7453], ["H", "2i", 0.0973, 0.0864, 0.221], ["H", "2i", 0.1063, 0.3498, 0.4814], ["H", "2i", 0.1543, 0.9097, 0.7604], ["H", "2i", 0.193, 0.6382, 0.6142], ["H", "2i", 0.1988, 0.1758, 0.6553], ["H", "2i", 0.1598, 0.3882, 0.8279], ["H", "2i", 0.3038, 0.9794, 0.3658], ["H", "2i", 0.3094, 0.9208, 0.101], ["H", "2i", 0.2768, 0.6041, 0.3262], ["H", "2i", 0.4178, 0.8527, 0.6357], ["H", "2i", 0.3833, 0.0723, 0.86], ["H", "2i", 0.4493, 0.2828, 0.6962], ["H", "2i", 0.4833, 0.0928, 0.1109], ["H", "2i", 0.4603, 0.1358, 0.4981], ["H", "2i", 0.4569, 0.3182, 0.43], ["O", "2i", 0.1066, 0.1457, 0.8777], ["O", "2i", 0.4792, 0.9919, 0.1464], ["N", "2i", 0.2, 0.874, 0.0819], ["N", "2i", 0.4179, 0.7402, 0.9418], ["S", "2i", 0.1001, 0.6551, 0.9789], ["Cl", "2i", 0.2127, 0.3565, 0.2239]], "relaxed_in": "r²SCAN+rVV10", "starting_structure": "a measured one from the Crystallography Open Database"}, "values": {"electron_mass_mₑ": 15, "electron_masses_by_direction_mₑ": {"at 21° from [011]": 9.1, "at 9° from [01−1]": 14, "at 11° from the normal to the bc plane": "over 50"}, "electron_density_of_states_mass_mₑ": 9.1, "effective_density_of_conduction_states_at_300_K_per_cm3": 6.9e+20, "conduction_bottom_at": "near k = (0.15, 0.43, 0.36)", "distance_to_the_next_conduction_band_eV": 0.18, "hole_mass_mₑ": 29, "hole_masses_by_direction_mₑ": {"at 8° from [1−10]": 15, "at 9° from [110]": 38, "at 2° from c": "over 50"}, "hole_density_of_states_mass_mₑ": 17, "effective_density_of_valence_states_at_300_K_per_cm3": 1.7e+21, "valence_top_at": "near k = (0.17, 0.04, 0.08)", "distance_to_the_next_valence_band_eV": 0.0}, "ground_state": {"method": "r²SCAN+rVV10", "program": "dft", "energy_above_hull_meV_per_atom": 194, "magnetic_order": "none"}, "notes_on_the_results": {"notes": ["Electrons, whose edge lies at a point near k = (0.15, 0.43, 0.36): 9.11 mₑ at 21° from [011], 14.5 at 9° from [01−1] and 58 at 11° from the normal to the bc plane, with a harmonic mean of 15.3. Their density-of-states mass, with all bands and valleys, is 9.14 mₑ. At the edge's own wavevector, the next band lies 0.30 eV higher. Among the states within 0.1 eV of the edge, that vertical distance falls to about 0.18 eV.", "Holes, whose edge lies at a point near k = (0.17, 0.04, 0.08): 15.1 mₑ at 8° from [1−10], 38.4 at 9° from [110] and 79 at 2° from c, with a harmonic mean of 28.6. Their density-of-states mass, with all bands and valleys, is 16.7 mₑ. At the edge's own wavevector, the next band lies 0.04 eV lower. Among the states within 0.1 eV of the edge, that vertical distance falls to zero.", "HSE06 puts the valence top at zone-boundary point k = (0.5, 0.5, 0), so the holes' masses may differ from these.", "The remaining notes are on the crystal's structure and ground state.", "Its volume ends 5% smaller than in the measured structure from which it began. The calculation leaves out thermal and zero-point expansion."], "on_the_method": {"known_error": "We have no test on crystals of molecules or on bands as narrow as its electrons' and holes', whose masses depend strongly on the functional, and whose real carriers often hop as small polarons."}}, "run_times": {"this_property": ["r²SCAN+rVV10 single point with band energies, 5 runs (74 atoms, 18 k-points): from 11 s (bands at 2 k-points) to 3.9 min (bands at 320 k-points) on 16 vCPUs, summing to 9.1 min.", "BoltzTraP2, band interpolation and Boltzmann transport (74 atoms, 8 bands, 197 irreducible k-points): 3 s on 4 vCPUs (AMD EPYC).", "Together these used 2.4 vCPU-hours."]}}